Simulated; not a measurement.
{"formula": "SmCoIn5", "space_group": "P4/mmm", "property": "surface energy and work function", "of": {"face": "(1 0 0)", "terminations": ["3 In, with SmCoIn2 at 2.28 Å beneath it as cut", "SmCoIn2, with 3 In at 2.28 Å beneath it as cut"]}, "method": {"name": "r²SCAN on a slab", "program": "our DFT code", "known_error": "In our r²SCAN tests, work functions were 0.2 eV too low on average and up to 0.7 (37 faces of 16 crystals), and five elements' mean surface energies within 21% of measurement; compounds' are untested."}, "notes": ["The slab has no spin, so any moment that Co would take up at the face is left out.", "The surface stress is rough: in our test on one face of a metal, it went from 0.8 to 1.9 N/m with the mesh and the thickness.", "The cut breaks 17.5 In–In (3.23 to 3.26 Å), 11.7 Sm–In (3.23 to 3.26 Å) and 5.8 Co–In (2.69 Å) bonds per nm², for the two new faces together.", "The slab's two sides differ, so its energy and stress are their means, and any pair of numbers is in the order of the terminations.", "The slab is bare and stoichiometric. A learned potential (PET-OMat) chose its cut and starting positions, from which r²SCAN relaxed it, with its middle held. A reconstruction may have been missed, and no other thickness was tried.", "The remaining notes are on the crystal's structure and ground state.", "Sm is calculated as trivalent, with its 4f electrons held in the core, so their moment and levels are left out. Its PAW file is pslibrary's, regenerated with an added f projector that was set by agreement with VASP.", "r²SCAN puts the magnetic metals Cr, Fe and Co too low in energy beside many of their compounds, so one that has been made can seem unstable, most of all where that element is among its competing phases."], "values": {"mean_surface_energy_J_per_m2": 0.99, "work_function_eV": [4.38, 3.97], "mean_tensile_surface_stress_averaged_over_directions_N_per_m": 1.7, "outer_atoms_move_out_from_slab_middle_A": [{"In": {"least": 0.04, "greatest": 0.21}}, {"Sm": 0.01, "Co": -0.17, "In": 0.18}]}, "structure": {"cell": {"a": 4.564, "c": 7.507}, "sites": [["Sm", "1a", 0, 0, 0], ["Co", "1b", 0, 0, 0.5], ["In", "1c", 0.5, 0.5, 0], ["In", "4i", 0, 0.5, 0.3096]], "relaxed_in": "r²SCAN", "starting_structure": "a calculated one from the Open Quantum Materials Database", "slab": {"atoms": 21, "thickness_A": 13.7, "surface_cell": {"a": 4.56, "b": 7.51, "gamma": 90.0}}}, "ground_state": {"method": "r²SCAN", "program": "our DFT code", "energy_above_hull_meV_per_atom": 1, "magnetic_order_without_4f_moments": "none"}, "notes_on_the_results": {"notes": ["Another cut of this face gives 1.05 J/m²."]}, "run_times": {"this_property": ["The learned potential PET-OMat, first guess at the structure, which DFT may not use (7 atoms): 12 s on 4 vCPUs (AMD EPYC).", "The learned potential PET-OMat, screening and relaxations of candidate slabs, 3 runs (at most 112 atoms): from 28 s (1 face) to 3.7 min (13 faces) on 16 vCPUs, summing to 4.7 min.", "Our DFT code, r²SCAN relaxation in a fixed cell, 4 runs (cell with vacuum): from 12 s (14 atoms, 64 k-points, 4 steps) to 71 s (21 atoms, 40 k-points, 6 steps) on 16 vCPUs, summing to 3.1 min.", "Our DFT code, r²SCAN single point, 4 runs: from 20 s (14 atoms, 720 k-points) to 1.7 min (42 atoms, 48 k-points, cell with vacuum) on 16 vCPUs, summing to 4.5 min.", "Our DFT code, r²SCAN single point, 4 runs: from 35 s (7 atoms, 1,296 k-points) to 94 s (7 atoms, 1,458 k-points) on 4 vCPUs (Intel Xeon), summing to 4.6 min.", "Together these used 3.6 vCPU-hours.", "These runs were for 4 cuts of its faces together."]}}